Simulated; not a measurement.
{"formula": "SrBiF6", "space_group": "R-3m", "property": "magnetic ordering temperature, exchange couplings and magnons", "method": {"name": "r²SCAN linear response, with a classical Monte Carlo", "program": "The DFT code and UppASD 6.0.2"}, "notes": ["These values belong to the calculated collinear order, which may well not be the real one, and another order would have others.", "The spins are turned slightly, with all the electrons free to relax, and the energy is mapped on E = −Σ J e·e over pairs of unit vectors, so a positive J favours parallel spins.", "The model leaves out anisotropy, which can hold a collinear order against a small gain.", "The Curie–Weiss temperature is much rougher than an ordering temperature, and can have the wrong sign where couplings compete.", "A coupling's neighbours are the number of such pairs that an atom of its first site has, on average.", "The values leave out spin–orbit coupling.", "The remaining notes are on the crystal's structure and ground state.", "Without a U, r²SCAN+rVV10 can turn an insulating oxide or halide with moments into a metal.", "r²SCAN+rVV10 can give a metal moments that are too large, or that the real one lacks, and can choose the wrong order."], "caution": "Some of these results are doubtful; see the notes after them.", "values": {"curie_temperature_K": null, "mean_field_temperature_K": null, "curie_weiss_temperature_K": 274, "model_keeps_the_order": false, "magnon_bandwidth_meV": null, "mean_spins_with_what_they_induce_μB": {"Bi": 0.28, "F": 0.1}, "chief_couplings": [{"pair": "Bi–F", "distance_Å": 2.13, "neighbours": 6, "J_meV": 26.2}, {"pair": "Bi–F", "distance_Å": 3.87, "neighbours": 12, "J_meV": 0.24}, {"pair": "F–F", "distance_Å": 2.47, "neighbours": 1, "J_meV": 1.7}, {"pair": "F–F", "distance_Å": 2.65, "neighbours": 2, "J_meV": -0.3}, {"pair": "F–F", "distance_Å": 2.77, "neighbours": 2, "J_meV": 5.7}, {"pair": "F–F", "distance_Å": 3.23, "neighbours": 2, "J_meV": 6.4}, {"pair": "F–F", "distance_Å": 3.41, "neighbours": 4, "J_meV": 0.0}, {"pair": "F–F", "distance_Å": 4.25, "neighbours": 1, "J_meV": 11.2}]}, "structure": {"cell": {"a": 7.329, "c": 7.577}, "sites": [["Sr", "3a", 0, 0, 0], ["Bi", "3b", 0, 0, 0.5], ["F", "18h", 0.1259, 0.8741, 0.685]], "relaxed_in": "r²SCAN+rVV10", "starting_structure": "a calculated one from the Alexandria database"}, "ground_state": {"method": "r²SCAN+rVV10", "program": "dft", "energy_above_hull_meV_per_atom": 149, "magnetic_order": "ferromagnetic", "kind_of_order_is_decided_in_this_method": false}, "notes_on_the_results": {"notes": ["No d or f shell in it has a moment of over 0.25 μB, so the model takes the atoms with the largest moments for its spins. Such moments needn't act as rigid spins, so its temperatures may be far off.", "An oxide or a halide without a gap is often a false metal, whose couplings can be far from the real crystal's.", "In this calculation it is a metal.", "All of one atom's couplings add up to: Bi +144, F +59.5 meV. The model fades them out between 12 and 24 Å, and each sum is of the faded ones, though the chief couplings are given whole.", "Cooled in UppASD, the model ends in a spiral with a period of about 2.6 Å, 5.6 meV per spin below this order. That gain is 13.5% of the cooled state's energy. In that state the F–F pairs at 2.47 Å that are parallel in this order have a mean cosine of −1.00, and the Bi–F pairs at 7.44 Å that are parallel in this order have a mean cosine of −1.00.", "In a classical Monte Carlo (UppASD) the cooled state orders at 132 K, against 366 K in mean field. Since that state isn't the collinear order that was calculated, neither of its temperatures is given as a value. Couplings from small turns may not hold so far from the calculated order, so they suggest only that turning some spins would lower it. Moments this small change their size as they turn, which the model leaves out, so the temperatures may be wrong by a factor of two or more.", "The response is on a k-mesh of 1,000 points, with a smearing of 0.1 eV.", "A metal's distant couplings converge slowly. In our test on 142 metals of up to 16 atoms, by the force theorem, a k-mesh 1.5 times as fine, with the couplings faded out by 36 Å, changed the mean-field temperature by a median 1%. It changed those stiffnesses and magnon speeds that we would give as values by a median 3%, and one in ten by over 14%, and it reversed the order's stability against small turns in 9 of the metals.", "The remaining notes are on the crystal's structure and ground state.", "The crystal's relaxation began in space group C2/m with 8 atoms in the primitive cell, and ended within 0.03 Å of the higher symmetry of space group R-3m.", "The crystal's strongest bonds, judged by their lengths, formed layers before its relaxation, and now form a three-dimensional network.", "The magnetic order is undecided, since no order with opposed spins was tried.", "By the formula's charges, its Bi has a partly filled s shell, so in the real crystal those ions may split into two valences, and have no moments. In our tests the lowest forms of BaBiO₃, SrBiO₃ and BiO₂ had two Bi sites and no moments."]}, "run_times": {"this_property": ["r²SCAN single point (8 atoms, 128 k-points, spin-polarised, light settings): 9 s on 4 vCPUs (AMD EPYC).", "r²SCAN single point with exchange couplings (8 atoms, 10×10×10 k-mesh, spin-polarised): 8.9 min on 8 vCPUs (Intel Xeon).", "UppASD, classical Heisenberg Monte Carlo temperature scan with the model's ground state (7 spins and 12,063 couplings per cell, supercells of some thousands of spins): 10 min on 4 vCPUs (Intel Xeon).", "Together these used 1.9 vCPU-hours."]}}